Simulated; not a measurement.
{"formula": "Co2Pd2Pt3", "space_group": "C2/m", "property": "magnetic ground state among collinear orders", "method": {"name": "r²SCAN", "program": "dft", "known_error": "On metals of V to Ni other than oxides and halides in our tests, it told rightly whether a magnet has a net moment or is an antiferromagnet in 82 of 96, made strong magnets' net moments 14% too large on average, and gave moments to 13 of 22 that have no magnetic order. Its competing phases and elements may have used any of our builds. Put on one zero, their energies agreed within 0.13 meV per atom in nine of ten, but about one magnetic run in fifty ended in another state."}, "notes": ["The moments are spins alone, and a site's is that within a sphere whose radius is about 0.4 of its atom's shortest bond.", "A label such as Pt1 counts that element's sites, in the structure's order.", "The values with spin–orbit coupling rest on a further run, with no atom moved and the spins started along c. All the others leave it out.", "Moments that are too large can reverse the polarisation's sign, as they do in iron.", "r²SCAN puts the magnetic metals Cr, Fe and Co too low in energy beside many of their compounds, so one that has been made can seem unstable, most of all where that element is among its competing phases.", "In our tests r²SCAN made most magnetic metals' net moments too large, a few by over half. A weak moment can be several times too large, and even a large one may not be real."], "caution": "Some of these results are doubtful; see the notes after them.", "values": {"magnetic_order": "ferromagnetic", "kind_of_order_is_decided_in_this_method": true, "net_moment_μB_per_formula_unit": 5.83, "magnetisation_T": 0.69, "site_moments_μB": {"Co": 2.28, "Pd": 0.24, "Pt1": 0.33, "Pt2": 0.36}, "spin_polarisation_at_fermi_level_percent": -50, "with_spin_orbit": {"sizes_of_spin_moments_μB": {"Co": 2.26, "Pd": 0.21, "Pt": 0.33}, "net_spin_moment_μB_per_formula_unit": 5.65}, "without_it_on_the_same_k_points": {"sizes_of_spin_moments_μB": {"Co": 2.28, "Pd": 0.22, "Pt": 0.35}, "net_spin_moment_μB_per_formula_unit": 5.75}, "list_of_orders": [{"order": "parallel spins", "energy_meV_per_magnetic_atom": 0}, {"order": "spins opposed in none of the Co–Co pairs at 2.61 Å, half at 3.88 Å and none at 4.83 Å", "energy_meV_per_magnetic_atom": 16.9}, {"order": "spins opposed in none of the Co–Co pairs at 2.61 Å, all at 3.88 Å and none at 4.83 Å", "energy_meV_per_magnetic_atom": 43}, {"order": "spins opposed in none of the Co–Co pairs at 2.61 Å, all at 3.88 Å and all at 4.83 Å", "energy_meV_per_magnetic_atom": 45}, {"order": "spins opposed in all of the Co–Co pairs at 2.61 Å, all at 3.88 Å and none at 4.83 Å", "energy_meV_per_magnetic_atom": 99}]}, "structure": {"cell": {"a": 8.574, "b": 3.824, "c": 6.098, "beta": 97.62}, "sites": [["Co", "4i", 0.2814, 0, 0.8667], ["Pd", "4i", 0.1447, 0, 0.4297], ["Pt", "2a", 0, 0, 0], ["Pt", "4i", 0.4257, 0, 0.273]], "relaxed_in": "r²SCAN", "starting_structure": "a calculated one from the Alexandria database"}, "ground_state": {"method": "r²SCAN", "program": "dft", "energy_above_hull_meV_per_atom": 33}, "notes_on_the_results": {"notes": ["By their coarse meshes of k-points, the list's energies can be several meV off.", "The polarisation is averaged over about 0.1 eV, and is negative since it favours the minority spin.", "This is the lowest state found from 15 collinear starts. The list's distances and energies, per Co, are from rougher runs with fewer k-points, on the structure relaxed from parallel spins. With the two compared states relaxed and with the full k-points, the best other state (spins opposed in none of the pairs at 2.61 Å, all at 3.88 Å and none at 4.83 Å) lies 23 meV per Co higher. The list leaves out further states, from +59 up."]}}